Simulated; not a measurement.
{"material": "amorphous P₀.₆Mg₀.₄O₁.₆₃N₀.₁₈ on 4H-SiC", "family": "amorphous insulators on GaN and silicon carbide", "design": {"channel": "4H-SiC", "host": "P", "guest": "Mg", "share": 0.4, "nitrogen": 0.1}, "what": "one cell of amorphous P₀.₆Mg₀.₄O₁.₆₃N₀.₁₈", "formula": "Mg17N7O69P25", "method": "Quenched from the melt with the learned potential PET-MAD, which also gave the vibrations, and relaxed with its cell in r²SCAN (our DFT code). The gap with vibrations is from one snapshot, so its difference from the gap at rest is noisy. A gap is at Γ. It passes over one filled level for every 20 anions, and up to as many empty ones that are spread over fewer than ten atoms. The optical permittivity is from r²SCAN in VASP.", "check_against_measurements": {"summary": "Barriers for holes were compared with 18 photoemission values from three groups, mostly of simple oxides on GaN. A change of insulator within one group's values was 0.63 eV off, against 1.03 eV for predicting no change, but among the metal oxides alone it was hardly better than predicting no change. Barriers for electrons failed the same check (1.6 eV off, no better than no change), and oxynitrides, the interface's own dipole and the other properties are unchecked.", "properties": {"barrier for holes": {"bar": "missed, with an error in a change of 0.63 eV, where 0.5 was allowed and predicting no change gives 1.03", "least_change_taken_as_resolved": "0.65 eV"}}, "failed": {"barrier for electrons": "an error in a change of 1.63 eV, against a bar of 0.50 and 1.60 for predicting no change"}}, "known_limit": "Against 12 measured cases on GaN and SiC, ten of this method's conduction edges were within about 0.8 eV, as often high as low. MgO's was about 3 eV too low, and that of an oxide of Al and Ti 1.5 eV too high. So a change in the barrier for electrons between insulators was no better than predicting none.", "caveats": ["By our own rule, a cell is partly crystallised if its cations' strongest Bragg peak is over half a perfect crystal's. Glassy ones have 0.15 to 0.4 of it, and some lie between.", "The hybrid's gaps of these glasses can miss those of real films by about 2 eV either way. Silica's is 9.9 eV against a measured 8.9 (Afanas'ev and Stesmans, 2000), and MgO's barriers on GaN are 2.3 eV for holes and 0.1 for electrons, against a measured 1.2 and 2.8 (Supardan and colleagues, 2019)."], "quench_ps": 14.7, "partly_crystallised": false, "density_g_cm3": 2.128, "optical_permittivity_zz": 2.142, "gap_ev": {"r2scan": 4.773, "hse06": 5.929, "dielectric_dependent_pbe0": 8.247, "dielectric_dependent_pbe0_with_vibrations": 8.187}, "cations": {"Mg": {"anions_around": 4.647, "median_bond_angstrom": 2.02}, "P": {"anions_around": 3.92, "median_bond_angstrom": 1.535}}, "largest_force_left_ev_angstrom": 0.295, "structure_from_learned_potential": {"lattice_angstrom": [[12.25, 0.0, 0.0], [0.0, 12.25, 0.0], [0.0, 0.0, 12.25]], "sites_fractional": [["O", 0.5344, 0.058, 0.7218], ["P", 0.1246, 0.0161, 0.0806], ["P", 0.951, 0.2907, 0.1334], ["Mg", 0.7712, 0.6257, 0.0297], ["O", 0.0093, 0.7487, 0.7528], ["O", 0.5551, 0.8867, 0.6246], ["O", 0.0819, 0.5587, 0.0591], ["O", 0.734, 0.707, 0.8958], ["O", 0.7419, 0.4781, 0.5667], ["P", 0.3675, 0.7656, 0.3608], ["O", 0.8934, 0.5256, 0.9866], ["P", 0.3371, 0.3344, 0.4378], ["O", 0.3756, 0.4451, 0.7701], ["N", 0.3037, 0.3005, 0.115], ["P", 0.7885, 0.9487, 0.633], ["P", 0.7285, 0.4052, 0.4679], ["O", 0.2648, 0.2756, 0.9044], ["Mg", 0.8743, 0.5428, 0.6192], ["N", 0.8281, 0.8793, 0.1422], ["P", 0.2512, 0.9036, 0.9037], ["O", 0.3261, 0.0481, 0.5449], ["O", 0.8624, 0.2412, 0.0701], ["O", 0.4233, 0.3964, 0.9664], ["O", 0.3656, 0.7868, 0.6332], ["O", 0.8403, 0.0383, 0.0049], ["O", 0.1917, 0.9093, 0.0293], ["P", 0.323, 0.3853, 0.2158], ["O", 0.2791, 0.6057, 0.5806], ["P", 0.2739, 0.7277, 0.5741], ["N", 0.1594, 0.8622, 0.8221], ["O", 0.3381, 0.818, 0.9354], ["O", 0.625, 0.4226, 0.4048], ["P", 0.684, 0.4452, 0.8961], ["O", 0.7948, 0.6739, 0.6956], ["O", 0.7355, 0.523, 0.804], ["O", 0.2317, 0.1636, 0.6891], ["O", 0.6161, 0.6199, 0.2586], ["O", 0.9647, 0.7773, 0.2762], ["Mg", 0.643, 0.7483, 0.591], ["P", 0.9628, 0.1732, 0.756], ["O", 0.0117, 0.9747, 0.1166], ["O", 0.5347, 0.8823, 0.8306], ["P", 0.9367, 0.4204, 0.3343], ["P", 0.0526, 0.3865, 0.7672], ["P", 0.6712, 0.693, 0.3389], ["O", 0.0051, 0.5197, 0.3162], ["Mg", 0.4182, 0.9211, 0.5464], ["Mg", 0.1721, 0.1358, 0.8456], ["P", 0.1325, 0.7533, 0.7566], ["O", 0.9012, 0.9251, 0.681], ["O", 0.0587, 0.4676, 0.8775], ["O", 0.4018, 0.4346, 0.4493], ["O", 0.9667, 0.4381, 0.6971], ["Mg", 0.9703, 0.6616, 0.3805], ["O", 0.8452, 0.1649, 0.7946], ["O", 0.9469, 0.1965, 0.6319], ["P", 0.2057, 0.5408, 0.0855], ["Mg", 0.2515, 0.5324, 0.7142], ["O", 0.1926, 0.0461, 0.1789], ["O", 0.2632, 0.7679, 0.4528], ["O", 0.2869, 0.0163, 0.8761], ["O", 0.2412, 0.4605, 0.9918], ["Mg", 0.9095, 0.7676, 0.6231], ["Mg", 0.1919, 0.1981, 0.2118], ["O", 0.0211, 0.3693, 0.0497], ["Mg", 0.0118, 0.2145, 0.4953], ["P", 0.8935, 0.9376, 0.0494], ["N", 0.0361, 0.2676, 0.8121], ["O", 0.7639, 0.289, 0.4905], ["O", 0.7432, 0.3412, 0.8995], ["O", 0.7702, 0.0544, 0.5769], ["O", 0.5666, 0.4292, 0.8352], ["O", 0.9455, 0.6502, 0.5298], ["P", 0.3078, 0.3454, 0.9932], ["O", 0.9907, 0.3305, 0.3977], ["P", 0.7145, 0.6524, 0.7886], ["Mg", 0.2934, 0.7982, 0.1037], ["N", 0.7653, 0.7726, 0.3222], ["O", 0.4454, 0.8483, 0.4095], ["O", 0.6634, 0.5103, 0.997], ["O", 0.1182, 0.1015, 0.9939], ["O", 0.6263, 0.6764, 0.4524], ["P", 0.8542, 0.7778, 0.2173], ["O", 0.6006, 0.6778, 0.7401], ["Mg", 0.5088, 0.5236, 0.3498], ["Mg", 0.772, 0.2055, 0.6288], ["O", 0.4058, 0.6497, 0.3592], ["Mg", 0.7745, 0.1742, 0.9424], ["N", 0.2843, 0.3096, 0.3201], ["Mg", 0.9874, 0.9176, 0.8178], ["O", 0.0309, 0.0708, 0.7813], ["O", 0.4542, 0.2272, 0.7928], ["O", 0.8996, 0.3749, 0.2171], ["O", 0.0392, 0.2292, 0.1903], ["P", 0.5662, 0.1776, 0.7819], ["O", 0.3165, 0.8046, 0.2554], ["O", 0.6347, 0.2337, 0.697], ["P", 0.4523, 0.474, 0.8631], ["O", 0.941, 0.8678, 0.9581], ["O", 0.8399, 0.6686, 0.1578], ["O", 0.6227, 0.1468, 0.8865], ["O", 0.8252, 0.4564, 0.3835], ["P", 0.2526, 0.1442, 0.5661], ["O", 0.7095, 0.944, 0.7414], ["O", 0.1683, 0.4003, 0.721], ["Mg", 0.4629, 0.7427, 0.8322], ["O", 0.7662, 0.8471, 0.5643], ["O", 0.4266, 0.4461, 0.2237], ["Mg", 0.3261, 0.2908, 0.7303], ["O", 0.1498, 0.1436, 0.4967], ["O", 0.4445, 0.592, 0.8918], ["O", 0.1628, 0.7705, 0.627], ["P", 0.5801, 0.9414, 0.7347], ["O", 0.2625, 0.6455, 0.0842], ["O", 0.1943, 0.6537, 0.7943], ["P", 0.0026, 0.4791, 0.9894], ["O", 0.2213, 0.4751, 0.1942], ["N", 0.32, 0.2619, 0.5391]]}, "structure_after_r2scan": {"lattice_angstrom": [[12.68, 0.557, -0.622], [0.557, 12.687, 0.143], [-0.622, 0.143, 11.648]], "sites_fractional": [["O", 0.5314, 0.0515, 0.7629], ["P", 0.1436, 0.0372, 0.1051], ["P", 0.9594, 0.3061, 0.1256], ["Mg", 0.7517, 0.6245, 0.0314], ["O", 0.0277, 0.7642, 0.7596], ["O", 0.5443, 0.9095, 0.6229], ["O", 0.064, 0.5496, 0.0296], ["O", 0.6865, 0.6835, 0.8733], ["O", 0.7622, 0.4973, 0.5119], ["P", 0.3821, 0.7485, 0.3923], ["O", 0.8757, 0.5295, 0.9575], ["P", 0.334, 0.3225, 0.4576], ["O", 0.3684, 0.4351, 0.7604], ["N", 0.3223, 0.309, 0.1169], ["P", 0.7709, 0.9399, 0.6448], ["P", 0.7257, 0.4032, 0.4484], ["O", 0.2787, 0.2836, 0.8986], ["Mg", 0.8812, 0.5476, 0.6002], ["N", 0.8715, 0.9031, 0.1507], ["P", 0.2609, 0.9071, 0.9331], ["O", 0.3062, 0.0387, 0.553], ["O", 0.8732, 0.2456, 0.0781], ["O", 0.4213, 0.4096, 0.9696], ["O", 0.3805, 0.7712, 0.668], ["O", 0.8655, 0.0494, 0.9929], ["O", 0.2032, 0.9276, 0.0585], ["P", 0.3087, 0.3818, 0.2228], ["O", 0.2855, 0.6068, 0.6032], ["P", 0.2861, 0.7237, 0.6021], ["N", 0.1722, 0.8611, 0.8452], ["O", 0.3445, 0.8211, 0.9819], ["O", 0.6089, 0.4069, 0.4153], ["P", 0.6809, 0.4374, 0.8829], ["O", 0.812, 0.6456, 0.7136], ["O", 0.7002, 0.5104, 0.7731], ["O", 0.2241, 0.1635, 0.6929], ["O", 0.6688, 0.6563, 0.1779], ["O", 0.9995, 0.7465, 0.2551], ["Mg", 0.6096, 0.7826, 0.5292], ["P", 0.9699, 0.1664, 0.7485], ["O", 0.0328, 0.0067, 0.1323], ["O", 0.5414, 0.8631, 0.8322], ["P", 0.8962, 0.4331, 0.3144], ["P", 0.0497, 0.3745, 0.7439], ["P", 0.7073, 0.7123, 0.2831], ["O", 0.904, 0.5474, 0.3298], ["Mg", 0.3955, 0.912, 0.5668], ["Mg", 0.1797, 0.1363, 0.8557], ["P", 0.1473, 0.7588, 0.777], ["O", 0.8846, 0.9161, 0.6991], ["O", 0.0248, 0.465, 0.8405], ["O", 0.395, 0.4136, 0.4863], ["O", 0.9637, 0.4067, 0.6436], ["Mg", 0.9487, 0.6814, 0.3879], ["O", 0.8581, 0.1764, 0.7875], ["O", 0.9479, 0.1677, 0.6166], ["P", 0.1852, 0.5338, 0.0722], ["Mg", 0.2352, 0.5286, 0.7269], ["O", 0.2027, 0.0617, 0.2188], ["O", 0.2816, 0.7699, 0.4738], ["O", 0.2891, 0.0116, 0.8917], ["O", 0.2326, 0.4629, 0.9771], ["Mg", 0.8994, 0.76, 0.6505], ["Mg", 0.1621, 0.1835, 0.3077], ["O", 0.0087, 0.3664, 0.0205], ["Mg", 0.9391, 0.2914, 0.5256], ["P", 0.929, 0.9574, 0.0558], ["N", 0.0445, 0.2604, 0.7942], ["O", 0.7768, 0.2996, 0.5105], ["O", 0.753, 0.3407, 0.8819], ["O", 0.7455, 0.0433, 0.5816], ["O", 0.5619, 0.4075, 0.8372], ["O", 0.9515, 0.6606, 0.547], ["P", 0.3163, 0.354, 0.9915], ["O", 0.9732, 0.3589, 0.3906], ["P", 0.7049, 0.6357, 0.7589], ["Mg", 0.2762, 0.7766, 0.1182], ["N", 0.8105, 0.7682, 0.2963], ["O", 0.4574, 0.8269, 0.444], ["O", 0.6719, 0.4985, 0.9893], ["O", 0.1384, 0.12, 0.0119], ["O", 0.6451, 0.7081, 0.3849], ["P", 0.8915, 0.7824, 0.1871], ["O", 0.6103, 0.679, 0.6722], ["Mg", 0.4788, 0.4956, 0.3888], ["Mg", 0.7582, 0.1868, 0.6342], ["O", 0.4284, 0.6371, 0.4155], ["Mg", 0.7926, 0.1847, 0.9402], ["N", 0.2783, 0.3086, 0.3312], ["Mg", 0.0036, 0.9213, 0.8218], ["O", 0.0395, 0.0673, 0.7942], ["O", 0.4632, 0.2271, 0.8047], ["O", 0.9097, 0.4098, 0.1841], ["O", 0.0519, 0.2568, 0.2012], ["P", 0.57, 0.1706, 0.7929], ["O", 0.3334, 0.7773, 0.2732], ["O", 0.6206, 0.2074, 0.6889], ["P", 0.452, 0.4658, 0.853], ["O", 0.9835, 0.8837, 0.975], ["O", 0.8615, 0.7059, 0.0937], ["O", 0.6444, 0.1552, 0.9013], ["O", 0.7785, 0.4033, 0.3258], ["P", 0.245, 0.1441, 0.5677], ["O", 0.7032, 0.9364, 0.7566], ["O", 0.158, 0.4021, 0.7137], ["Mg", 0.5032, 0.7203, 0.8004], ["O", 0.7485, 0.8411, 0.576], ["O", 0.3928, 0.4541, 0.2526], ["Mg", 0.327, 0.2809, 0.7367], ["O", 0.1518, 0.1669, 0.4754], ["O", 0.4566, 0.5825, 0.8615], ["O", 0.1815, 0.7782, 0.6441], ["P", 0.5779, 0.9377, 0.7478], ["O", 0.229, 0.6359, 0.088], ["O", 0.2011, 0.6515, 0.816], ["P", 0.9826, 0.4778, 0.9608], ["O", 0.1976, 0.4612, 0.1844], ["N", 0.3252, 0.2429, 0.5557]]}, "run_times": ["r²SCAN and HSE06 on the channel's crystal in our DFT code (8 atoms): 8 s on 16 vCPUs (Intel Xeon).", "melt, quench and vibrations of the glass with PET-MAD, 6 runs (118 atoms): 2,331 to 2,691 s each on 4 vCPUs (AMD EPYC).", "r²SCAN relaxation of the glass in our DFT code, 5 runs (118 atoms): 237 to 1,331 s each on 16 vCPUs (Intel Xeon).", "levels of the glass in our DFT code, once with HSE06 and twice with dielectric-dependent PBE0, 5 runs (118 atoms): 442 to 679 s each on 16 vCPUs (Intel Xeon).", "r²SCAN relaxation of the glass in our DFT code, with no result: 1,671 s on 16 vCPUs (Intel Xeon).", "melt and quench of the insulator on the channel with PET-MAD, 10 runs (292 atoms): 684 to 2,014 s each on 16 vCPUs (AMD EPYC, Intel Xeon).", "r²SCAN relaxation of the stack in our DFT code, 10 runs (388 atoms): 291 to 726 s each on 16 vCPUs (AMD EPYC, Intel Xeon)."]}